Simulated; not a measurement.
{"reaction": "Hf(CH2tBu)Cl3 → HfCl3 + CH2tBu", "what": "Loss of CH2tBu from trichloro(neopentyl)hafnium as a radical, in the gas", "ligands": {"CH2tBu": "neopentyl"}, "about": "Each species is calculated as one uncharged molecule in vacuum, in its lowest form found, whatever its form in a real solid, liquid or vapour. Molecules are chosen to fill series, and some have never been made.", "series": ["Loss of CH2tBu from M(CH2tBu)Cl3 as a radical, in the gas", "Loss of X from HfCl3X as a radical, in the gas"], "method": {"program": "The DFT code, in Gaussian basis sets, with all electrons and scalar relativity (X2C).", "structures": "Shapes, conformers and spins were searched with the learned potential OrbMol-v2. The lowest few of each spin were then relaxed in PBE0-D3(BJ), which also gave the harmonic vibrations. That used x2c-TZVPPall on C and H, and the energies' basis on other atoms.", "energies": "Single points on those structures, each with a search for lower electronic states, in x2c-TZVPPall (quadruple zeta from K on) with added diffuse functions, and with no counterpoise correction. Open shells are unrestricted, and so is a singlet where that lowers it. Each species has the spin that is lowest in ωB97M-V, which is the main method. ωB97M(2) is a double hybrid. Its second-order term can fail badly for a partly filled d shell, above all in the first row.", "CCSD(T)": "On restricted Hartree–Fock orbitals, in x2c-TZVPPall, plus MP2's change on going to x2c-QZVPPall with added diffuse functions. Hf to Hg instead have cc-pwCVTZ-PP and cc-pwCVQZ-PP, with core potentials. The valence is correlated, with any shells just under it, and the rest is frozen. It isn't extrapolated to a complete basis.", "thermal_terms": "An ideal gas at 1 bar, of rigid rotors with PBE0-D3(BJ)'s unscaled harmonic vibrations. The entropy of modes under about 100 cm⁻¹ is damped by Grimme's formula. Only one conformer counts, so entropies and free energies of floppy molecules are rough. All the methods share these terms, and the spin–orbit shift.", "charges_and_bond_orders": "Intrinsic charges and spin populations come from the DFT code's own form of intrinsic atomic orbitals, and bond orders are Wiberg–Mayer indices in similar orbitals.", "spin_orbit_coupling": "Its shift is that of self-consistent two-component PBE0, in a triple-zeta basis with spin–orbit core potentials on heavy atoms. A light degenerate radical has its first-order lowering instead, and a free F, Cl or Br atom has its hydride's shift plus that lowering (an atom's from the DFT code's built-in PBE atom)."}, "check_against_measurements": "This reaction counts as unchecked, as the check had too few cases like it. On 30 measured transition metals' bond enthalpies (nearly all to F, Cl or methyl, and none of them to Zr or Hf), ωB97M-V is off by a mean of 18 kJ/mol (4.8%), and passes the marks that were set beforehand.", "check_of_the_search": "Of 139 random reactions that were searched again, with 2.5 times the effort and other random starts, 0 of 263 species and 2 of 32 saddles came out over 4 kJ/mol lower. The largest fall in a barrier was 41 kJ/mol (13%). The reaction enthalpies moved by a mean of 0.1 kJ/mol (0.04%). That leaves out 1 whose repeat hadn't ended.", "products_less_reactants": {"enthalpy_at_298_K_kJ_per_mol": {"ωB97M-V": 312.5, "PBE0-D3(BJ)": 301.7, "r²SCAN-D4": 289.3, "ωB97M(2)": 316.1, "CCSD(T)": 310.3}, "agreement": "The 5 values agree on its sign. They span 27 kJ/mol, or 9% of ωB97M-V's.", "its_parts_kJ_per_mol": {"ωB97M-V electronic energy": 321.0, "spin–orbit shift": -0.3, "PBE0-D3(BJ) zero-point energy": -9.5, "heating to 298 K": 1.3}, "PBE0-D3(BJ)_entropy_at_298_K_J_per_mol_K": 187, "ωB97M-V_Gibbs_energy_at_1_bar_kJ_per_mol": {"298 K": 257, "500 K": 217, "700 K": 177}, "D3(BJ)_dispersion's_part_of_PBE0's_value_kJ_per_mol": 20.1}, "the_broken_bond_in_PBE0-D3(BJ)": {"ligand": "CH2tBu", "distances_Å": {"Hf–C": 2.167}, "bond_order": 0.9, "relaxed_force_constant_N_per_m": 203, "ligand's_intrinsic_charge_e": -0.3, "ligand's_Bader_charge_e": -0.47, "electronic_energy_to_part_the_unrelaxed_fragments_kJ_per_mol": 366, "their_relaxation_afterwards_kJ_per_mol": {"the rest": -18, "the ligand": -38}}, "ceilings_on_the_rate": {"method": "A rough ceiling, as no path was searched: the equilibrium constant, times the rate at which the two products would rejoin if every collision of hard spheres 5 Å across did so, and at most kT/h. A barrier to rejoining, a change of spin or the need to line up makes the real rate lower, perhaps by powers of ten. It's the forward rate alone, in the high-pressure limit, so a small molecule at a reactor's pressure can be far slower, and a surface far faster. The rates aren't checked against measurements, and an error of 10 kJ/mol changes one 8-fold at 300 °C. The methods share their entropies, whose error can be tenfold too, and isn't in the spread.", "200 °C": {"log10_of_the_rate_per_s": {"ωB97M-V": -14.8, "PBE0-D3(BJ)": -13.6, "r²SCAN-D4": -12.3, "ωB97M(2)": -15.2, "CCSD(T)": -14.6}, "spread_across_methods_in_powers_of_ten": 3.0, "in_ωB97M-V": {"set_by": "the products' parting", "ΔH_kJ_per_mol": 311, "log10_of_the_prefactor_of_exp(−ΔH/RT)_per_s": 19.5}}, "300 °C": {"log10_of_the_rate_per_s": {"ωB97M-V": -8.8, "PBE0-D3(BJ)": -7.8, "r²SCAN-D4": -6.7, "ωB97M(2)": -9.1, "CCSD(T)": -8.6}, "spread_across_methods_in_powers_of_ten": 2.4, "in_ωB97M-V": {"set_by": "the products' parting", "ΔH_kJ_per_mol": 310, "log10_of_the_prefactor_of_exp(−ΔH/RT)_per_s": 19.5}}, "400 °C": {"log10_of_the_rate_per_s": {"ωB97M-V": -4.6, "PBE0-D3(BJ)": -3.7, "r²SCAN-D4": -2.8, "ωB97M(2)": -4.8, "CCSD(T)": -4.4}, "spread_across_methods_in_powers_of_ten": 2.1, "in_ωB97M-V": {"set_by": "the products' parting", "ΔH_kJ_per_mol": 309, "log10_of_the_prefactor_of_exp(−ΔH/RT)_per_s": 19.4}}}, "species": [{"species": "Hf(CH2tBu)Cl3", "name": "trichloro(neopentyl)hafnium", "formula": "C5H11Cl3Hf", "spin": "singlet", "starts_relaxed": {"by the learned potential": 24, "by DFT, until clearly higher": 2}, "in_PBE0-D3(BJ)": {"bonds_to_the_centre": [{"ligand": "CH2tBu", "count": 1, "distances_Å": {"Hf–C": 2.167}, "bond_order": 0.9, "relaxed_force_constant_N_per_m": 203, "ligand's_intrinsic_charge_e": -0.3}, {"ligand": "Cl", "count": 3, "distances_Å": {"Hf–Cl": 2.318}, "bond_order": 1.05, "relaxed_force_constant_N_per_m": 244, "ligand's_intrinsic_charge_e": -0.34}], "angles_degrees": {"C–Hf–Cl": [104, 106, 110], "Cl–Hf–Cl": [112, 113]}, "centre's_charge_e": {"intrinsic": 1.28, "Bader": 2.37}, "dipole_moment_D": 1.81, "highest_filled_level_eV": -7.88, "orbital_gap_eV": 6.2, "zero_point_energy_kJ_per_mol": 397.0, "entropy_at_298_K_J_per_mol_K": 499, "strongest_harmonic_infrared_bands_[cm⁻¹,km/mol]": [[379, 44], [389, 97], [1254, 39], [3023, 36], [3119, 103]], "atoms_Å": "Hf 0.000 0.000 0.000; C -2.311 -3.309 2.121; C -2.226 -2.017 1.311; C -3.215 -1.006 1.882; C -2.585 -2.316 -0.143; C -0.798 -1.452 1.397; H -2.044 -3.132 3.166; H -3.324 -3.719 2.096; H -1.631 -4.066 1.723; H -3.195 -0.066 1.328; H -2.988 -0.787 2.928; H -4.234 -1.399 1.836; H -2.609 -1.402 -0.748; H -3.577 -2.769 -0.214; H -1.868 -3.003 -0.598; H -0.598 -1.078 2.412; H -0.070 -2.271 1.247; Cl 0.584 -1.189 -1.902; Cl -1.591 1.632 -0.416; Cl 1.857 0.846 1.093"}}, {"species": "HfCl3", "name": "hafnium trichloride", "formula": "Cl3Hf", "spin": "doublet", "⟨S²⟩_in_ωB97M-V": 0.751, "starts_relaxed": {"by the learned potential": 16, "by DFT, until clearly higher": 5}, "in_PBE0-D3(BJ)": {"bonds_to_the_centre": [{"ligand": "Cl", "count": 3, "distances_Å": {"Hf–Cl": 2.307}, "bond_order": 1.06, "relaxed_force_constant_N_per_m": 251, "ligand's_intrinsic_charge_e": -0.33}], "angles_degrees": {"Cl–Hf–Cl": [120]}, "centre's_charge_e": {"intrinsic": 1.0, "Bader": 1.93}, "centre's_intrinsic_spin_population": 1.05, "dipole_moment_D": 0.0, "highest_filled_level_eV": -6.13, "orbital_gap_eV": 3.63, "zero_point_energy_kJ_per_mol": 8.3, "entropy_at_298_K_J_per_mol_K": 347, "strongest_harmonic_infrared_bands_[cm⁻¹,km/mol]": [[393, 173]], "atoms_Å": "Hf 0.000 0.000 0.000; Cl 0.525 -2.243 0.124; Cl -2.089 0.659 -0.722; Cl 1.567 1.585 0.594"}}, {"species": "CH2tBu", "name": "neopentyl radical", "formula": "C5H11", "smiles": "[CH2]C(C)(C)C", "spin": "doublet", "⟨S²⟩_in_ωB97M-V": 0.753}], "run_times": ["search over shapes, conformers and spins, with the learned potential OrbMol-v2, 3 runs (4 to 20 atoms): 13 to 110 s each on 4 vCPUs (AMD EPYC).", "PBE0-D3(BJ) relaxations and vibrations, in the DFT code (20 atoms): 703 s on 8 vCPUs (AMD EPYC).", "single points in four functionals, with PBE0's charges and bond orders, in the DFT code (20 atoms): 212 s on 8 vCPUs (AMD EPYC).", "PBE0-D3(BJ) relaxations and vibrations, in the DFT code, 2 runs (4 to 16 atoms): 80 to 500 s each on 4 vCPUs (AMD EPYC).", "single points in four functionals, with PBE0's charges and bond orders, in the DFT code, 2 runs (4 to 16 atoms): 69 to 75 s each on 4 vCPUs (AMD EPYC).", "PBE0 single points without and with spin–orbit coupling, in the DFT code (20 atoms): 25 s on 8 vCPUs (AMD EPYC).", "CCSD(T) in a triple-zeta basis, and MP2 in a quadruple-zeta one, in the DFT code (20 atoms): 22 s on one H200.", "PBE0 single points without and with spin–orbit coupling, in the DFT code, 2 runs (4 to 16 atoms): 28 to 36 s each on 4 vCPUs (AMD EPYC).", "CCSD(T) in a triple-zeta basis, and MP2 in a quadruple-zeta one, in the DFT code (4 atoms): 118 s on 8 vCPUs (AMD EPYC).", "CCSD(T) in a triple-zeta basis, and MP2 in a quadruple-zeta one, in the DFT code (16 atoms): 175 s on 16 vCPUs (AMD EPYC).", "PBE0-D3(BJ) single points of the two unrelaxed fragments, in the DFT code (4 atoms): 12 s on 8 vCPUs (AMD EPYC)."]}